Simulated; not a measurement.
{"material": "amorphous SiO₂/largely crystalline HfO₂ with an oxide layer of 50% Ca and 50% Nb, at 3.6×10¹⁴ cations/cm²", "family": "thinner and thicker dipole layers between amorphous silica and largely crystalline hafnia", "design": {"dopant": "Ca", "codopant": "Nb", "share": 50, "cations": 4}, "added_cations_1e14_per_cm2": {"Ca": 1.81, "Nb": 1.81}, "method": "Learned potentials made this structure. NEP89 quenched the two films, and PET-MAD relaxed them, and then, with every mass set to 25 u, melted the middle of the stack at 5000 K, held it at 3200 K for 4.5 ps, cooled it to 1400 K in 9 ps and then to 100 K, and relaxed it. r²SCAN at 500 eV (PAW, Γ point, dipole correction) then relaxed it for up to 12 steps, towards 0.12 eV/Å. Atoms tagged 0 stayed where the potentials put them, and those tagged 2 moved as one body. The undoped stacks' and crystalline oxides' values were calculated beforehand in the DFT code, with the same PAW files. A threshold shift is the vacuum step of a blank, which is the same stack with a layer of HfO₂, less this stack's. The blank's layer has as many cations as this one. What HSE06 adds to the blank is taken from a blank with eight. No cell was tested for whether bonds still join the silica to the hafnia.", "check_against_measurements": "At this dose the method failed its check. With La, Al and Y, mean shifts from the blank were 0.165 V off, where predicting no shift gives 0.166, though the three came out in the measured order. From the stack with no layer, which wasn't the check's zero, they were 0.05 V off. The measured values were interpolated or scaled from other doses, and the other elements and quantities are unchecked at this one. No measured shift was compared for Ca. No measured shift was compared for Nb.", "limits": "There is no silicon channel, gate metal or fixed charge, and the layer was put at the interface by hand. The potentials have no explicit long-range electrostatics. PET-MAD's energies favour large dipoles more than r²SCAN's do, so it probably exaggerates differences between layers. The slab's free faces can set its gap. The melt's height is fixed by an assumed volume for each oxide, which the added thickness mostly repeats.", "note": "This is one small glass. Its step scatters from glass to glass by 0.6 to 1.2 V, depending on the layer, so only the mean of many is a prediction. A state's shares are as the DFT code divides it among the atoms, and another division would give other shares.", "zero_of_the_shifts": "The blank only adds HfO₂ to HfO₂, which should shift nothing, yet its vacuum step lies 0.21 ± 0.05 V from that of the stack with no layer, for an unknown cause. So the zero of these shifts is unsure by about that much, and those from the blank were mostly more negative than the measured ones.", "threshold_shift_of_all_cells_V": {"mean": -0.224, "standard_error": 0.067, "cells": 128, "mean_from_the_stack_with_no_layer": -0.011}, "r2SCAN": {"vacuum_step_hafnia_less_silica_eV": -1.114, "slab_gap_eV": 3.916, "highest_filled_state_shares": {"O": 0.96, "Si": 0.0, "Hf": 0.04, "Ca": 0.0, "Nb": 0.0}, "lowest_empty_state_shares": {"O": 0.34, "Si": 0.01, "Hf": 0.05, "Ca": 0.01, "Nb": 0.59}, "threshold_shift_V": -0.075, "largest_force_left_eV_per_angstrom": 0.11, "dopants": {"Ca": {"effective_coordination_number": 4.22, "oxygen_bond_angstrom": 2.288, "share_of_its_oxygens_on_Si": 0.88, "share_of_its_oxygens_on_Hf": 0.25}, "Nb": {"effective_coordination_number": 4.63, "oxygen_bond_angstrom": 1.909, "share_of_its_oxygens_on_Si": 0.22, "share_of_its_oxygens_on_Hf": 0.67}}, "Si_O_Si_bridges": 44, "oxygens_on_one_Si": 8, "O_O_bonds": 0}, "structure_from_the_learned_potentials": {"cell_angstrom": [10.5, 10.5, 28.0], "elements": "O O Si O O O O O O O Si O O O Si Si O O Si Si O O Si Si O O Si O Si Si O Si Si Si Si Si O Si Si O Si O Si O O O O O Si O O O O O O Si O O O O O O O Si O O Si O O O O O O Hf Hf Hf O O O Hf O O O O O Hf O O O Hf Hf Hf O O O Hf O O O O O Hf O O O O O O O Hf O O O O Hf O Hf O O Hf Hf O O O Hf O O O O O Hf O Hf Hf Hf Hf O Hf O O O Hf O Hf O O Ca Nb O Nb O O O Ca O", "tags": "10100010110100101111011010000011100011111111101011110000100000100001011122112221211122111112122221211212212122121111121221112222222111121112222111111111111", "positions_angstrom": [[8.404, 8.801, 10.084], [10.096, 2.97, 6.165], [1.157, 9.634, 11.339], [10.276, 7.886, 8.288], [8.275, 9.634, 7.645], [0.673, 5.413, 7.407], [8.182, 4.44, 10.596], [6.567, 9.819, 5.5], [1.171, 6.252, 9.84], [1.024, 0.432, 12.214], [7.968, 6.648, 6.514], [5.391, 2.612, 13.264], [10.433, 0.871, 7.709], [6.603, 4.826, 8.506], [6.37, 7.154, 12.15], [10.237, 1.318, 6.155], [9.218, 7.173, 15.267], [8.372, 2.23, 12.916], [7.986, 1.302, 11.666], [2.274, 5.495, 10.765], [8.426, 7.992, 5.658], [3.801, 2.034, 11.186], [5.305, 2.382, 11.659], [3.906, 7.888, 8.064], [3.537, 6.451, 11.024], [9.047, 0.356, 5.53], [1.273, 0.52, 8.54], [5.052, 3.951, 6.684], [8.095, 9.594, 6.032], [8.754, 8.41, 8.597], [5.754, 3.792, 10.952], [3.831, 8.047, 11.057], [3.149, 2.623, 9.809], [2.573, 0.771, 6.001], [4.541, 2.48, 7.135], [5.128, 10.182, 6.165], [2.556, 8.842, 11.609], [0.399, 4.287, 12.668], [8.834, 8.84, 11.632], [7.822, 7.848, 12.408], [6.687, 4.854, 10.128], [5.168, 8.231, 11.971], [9.751, 5.715, 14.911], [2.775, 4.173, 9.988], [1.71, 5.123, 12.238], [2.347, 10.496, 7.436], [6.397, 1.232, 11.32], [4.578, 6.407, 7.915], [9.31, 3.36, 10.137], [10.463, 3.573, 11.264], [6.434, 6.312, 10.757], [8.746, 1.843, 10.315], [7.896, 7.128, 8.083], [5.435, 1.147, 6.847], [3.135, 2.264, 6.339], [9.962, 4.317, 7.127], [8.553, 10.352, 12.17], [4.354, 2.448, 8.742], [2.32, 7.533, 7.825], [6.473, 6.124, 6.157], [8.878, 5.3, 6.404], [1.109, 0.936, 5.32], [4.131, 8.514, 9.532], [0.96, 6.769, 8.3], [9.624, 3.639, 8.574], [4.681, 8.892, 7.05], [5.628, 5.337, 7.308], [1.84, 1.852, 9.285], [3.78, 10.468, 5.241], [10.42, 8.579, 11.743], [0.709, 3.209, 13.878], [1.03, 9.934, 9.714], [5.734, 5.735, 20.748], [6.988, 2.233, 22.33], [8.602, 3.782, 17.289], [5.896, 2.327, 18.638], [8.457, 5.737, 20.935], [5.734, 2.234, 20.748], [5.696, 0.484, 22.704], [3.45, 7.671, 17.152], [5.695, 7.49, 22.704], [1.893, 0.483, 18.808], [1.908, 1.894, 16.727], [1.747, 7.196, 18.252], [0.442, 3.986, 22.696], [9.573, 7.486, 21.223], [9.858, 9.384, 17.088], [9.845, 7.632, 19.045], [7.365, 9.416, 17.054], [3.356, 0.475, 17.268], [8.503, 0.494, 17.602], [6.99, 9.232, 22.33], [5.926, 4.158, 15.326], [3.209, 2.236, 20.944], [5.737, 9.23, 20.746], [9.571, 3.985, 21.222], [0.442, 0.485, 22.697], [6.792, 6.786, 16.17], [8.458, 9.234, 20.936], [4.654, 3.959, 19.199], [7.106, 0.507, 19.033], [4.321, 7.488, 21.234], [7.042, 7.405, 18.659], [8.138, 7.484, 22.753], [2.883, 3.986, 22.756], [9.265, 5.747, 17.518], [5.695, 3.988, 22.705], [1.431, 4.138, 17.815], [8.136, 3.986, 22.748], [1.733, 9.234, 22.33], [9.795, 3.805, 19.095], [0.441, 7.485, 22.697], [4.67, 9.302, 17.125], [9.892, 2.159, 16.982], [5.73, 5.738, 18.687], [3.291, 3.87, 14.985], [0.757, 2.173, 18.539], [0.484, 5.73, 20.74], [7.369, 2.116, 17.077], [1.735, 5.733, 22.328], [6.99, 5.736, 22.329], [4.489, 7.551, 19.058], [4.571, 0.569, 19.02], [0.732, 5.468, 15.522], [9.572, 0.486, 21.224], [3.206, 9.238, 20.944], [2.882, 0.486, 22.759], [3.207, 5.737, 20.942], [0.481, 2.233, 20.742], [8.138, 0.484, 22.751], [4.322, 0.486, 21.235], [9.88, 0.54, 19.092], [8.537, 7.689, 17.145], [0.766, 9.194, 18.509], [6.0, 9.237, 18.635], [4.323, 3.988, 21.233], [2.167, 9.295, 16.964], [1.526, 3.651, 15.77], [3.808, 0.931, 15.112], [0.483, 9.231, 20.742], [8.454, 2.235, 20.936], [1.735, 2.235, 22.328], [2.881, 7.486, 22.757], [0.408, 5.731, 18.637], [4.477, 5.777, 17.126], [7.03, 4.2, 18.452], [10.254, 1.152, 13.675], [5.412, 6.041, 15.316], [3.96, 7.235, 15.216], [4.606, 2.564, 15.081], [8.78, 4.436, 15.37], [6.119, 6.142, 13.403], [4.717, 2.218, 17.005], [7.423, 4.127, 13.519], [9.766, 5.323, 13.268]]}, "structure_after_r2SCAN": {"cell_angstrom": [10.5, 10.5, 28.0], "elements": "O O Si O O O O O O O Si O O O Si Si O O Si Si O O Si Si O O Si O Si Si O Si Si Si Si Si O Si Si O Si O Si O O O O O Si O O O O O O Si O O O O O O O Si O O Si O O O O O O Hf Hf Hf O O O Hf O O O O O Hf O O O Hf Hf Hf O O O Hf O O O O O Hf O O O O O O O Hf O O O O Hf O Hf O O Hf Hf O O O Hf O O O O O Hf O Hf Hf Hf Hf O Hf O O O Hf O Hf O O Ca Nb O Nb O O O Ca O", "tags": "10100010110100101111011010000011100011111111101011110000100000100001011122112221211122111112122221211212212122121111121221112222222111121112222111111111111", "positions_angstrom": [[8.428, 8.86, 10.071], [10.096, 2.97, 6.165], [1.151, 9.712, 11.361], [10.276, 7.886, 8.288], [8.275, 9.634, 7.645], [0.673, 5.413, 7.407], [8.148, 4.474, 10.599], [6.567, 9.819, 5.5], [1.16, 6.271, 9.839], [1.022, 0.524, 12.214], [7.968, 6.648, 6.514], [5.406, 2.775, 13.208], [10.433, 0.871, 7.709], [6.603, 4.826, 8.506], [6.362, 7.268, 12.047], [10.237, 1.318, 6.155], [9.124, 7.557, 15.028], [8.378, 2.32, 12.939], [7.997, 1.384, 11.694], [2.288, 5.541, 10.748], [8.426, 7.992, 5.658], [3.795, 2.083, 11.179], [5.298, 2.474, 11.616], [3.906, 7.888, 8.064], [3.539, 6.522, 10.992], [9.047, 0.356, 5.53], [1.273, 0.52, 8.54], [5.052, 3.951, 6.684], [8.095, 9.594, 6.032], [8.754, 8.41, 8.597], [5.695, 3.898, 10.915], [3.808, 8.124, 11.031], [3.138, 2.652, 9.795], [2.573, 0.771, 6.001], [4.541, 2.48, 7.135], [5.128, 10.182, 6.165], [2.551, 8.916, 11.615], [0.332, 4.473, 12.596], [8.841, 8.922, 11.624], [7.807, 7.929, 12.362], [6.672, 4.922, 10.111], [5.171, 8.353, 11.888], [9.641, 6.084, 14.686], [2.78, 4.211, 9.976], [1.717, 5.215, 12.225], [2.347, 10.496, 7.436], [6.411, 1.343, 11.31], [4.578, 6.407, 7.915], [9.292, 3.412, 10.132], [10.46, 3.703, 11.214], [6.443, 6.412, 10.665], [8.772, 1.892, 10.343], [7.896, 7.128, 8.083], [5.435, 1.147, 6.847], [3.135, 2.264, 6.339], [9.962, 4.317, 7.127], [8.538, 10.424, 12.169], [4.354, 2.448, 8.742], [2.32, 7.533, 7.825], [6.473, 6.124, 6.157], [8.878, 5.3, 6.404], [1.109, 0.936, 5.32], [4.104, 8.571, 9.505], [0.96, 6.769, 8.3], [9.624, 3.639, 8.574], [4.681, 8.892, 7.05], [5.628, 5.337, 7.308], [1.838, 1.873, 9.263], [3.78, 10.468, 5.241], [10.42, 8.657, 11.763], [0.564, 3.431, 13.84], [1.024, 9.962, 9.728], [5.632, 6.163, 20.527], [6.887, 2.661, 22.108], [8.496, 4.204, 17.097], [5.793, 2.745, 18.428], [8.355, 6.165, 20.713], [5.633, 2.662, 20.526], [5.595, 0.912, 22.483], [3.344, 8.072, 16.912], [5.593, 7.918, 22.482], [1.773, 0.871, 18.626], [1.792, 2.286, 16.572], [1.642, 7.603, 18.02], [0.34, 4.414, 22.474], [9.471, 7.914, 21.001], [9.752, 9.796, 16.846], [9.741, 8.053, 18.822], [7.251, 9.816, 16.829], [3.23, 0.856, 17.101], [8.377, 0.907, 17.375], [6.889, 9.66, 22.108], [5.802, 4.439, 15.23], [3.107, 2.664, 20.722], [5.636, 9.659, 20.524], [9.47, 4.414, 21.0], [0.341, 0.913, 22.475], [6.674, 7.096, 15.989], [8.357, 9.663, 20.714], [4.551, 4.372, 18.975], [6.999, 0.912, 18.806], [4.219, 7.916, 21.012], [6.945, 7.816, 18.433], [8.037, 7.912, 22.531], [2.782, 4.414, 22.534], [9.175, 6.165, 17.308], [5.594, 4.416, 22.483], [1.348, 4.545, 17.652], [8.034, 4.414, 22.526], [1.632, 9.662, 22.108], [9.69, 4.231, 18.88], [0.34, 7.914, 22.475], [4.556, 9.699, 16.905], [9.784, 2.59, 16.773], [5.624, 6.151, 18.472], [3.189, 4.228, 14.764], [0.638, 2.574, 18.347], [0.383, 6.158, 20.518], [7.253, 2.538, 16.874], [1.633, 6.161, 22.107], [6.889, 6.164, 22.108], [4.387, 7.965, 18.828], [4.465, 0.962, 18.828], [0.612, 5.821, 15.318], [9.47, 0.914, 21.002], [3.105, 9.666, 20.722], [2.781, 0.914, 22.537], [3.106, 6.165, 20.721], [0.38, 2.662, 20.52], [8.036, 0.912, 22.53], [4.221, 0.914, 21.013], [9.758, 0.959, 18.863], [8.428, 8.088, 16.906], [0.647, 9.599, 18.284], [5.893, 9.639, 18.412], [4.222, 4.416, 21.011], [2.046, 9.692, 16.746], [1.449, 4.036, 15.627], [3.637, 1.275, 14.949], [0.382, 9.659, 20.52], [8.353, 2.663, 20.714], [1.634, 2.663, 22.106], [2.779, 7.914, 22.535], [0.311, 6.148, 18.427], [4.326, 6.151, 16.943], [6.928, 4.615, 18.258], [10.31, 1.265, 13.738], [5.288, 6.322, 15.152], [3.882, 7.57, 14.991], [4.47, 2.886, 14.926], [8.628, 4.865, 15.184], [6.052, 6.256, 13.272], [4.582, 2.565, 16.836], [7.345, 4.257, 13.433], [9.712, 5.583, 13.073]]}, "run_times": ["melt and quench of 2 cells with the learned potential PET-MAD, 64 runs (155 atoms): 2,238 to 5,243 s each on 4 vCPUs (AMD EPYC, Intel Xeon).", "r²SCAN relaxation, 128 runs (155 atoms): 98 to 640 s each on 16 vCPUs (AMD EPYC, Intel Xeon).", "HSE06 single point, 4 runs (155 atoms): 400 to 647 s each on 16 vCPUs (AMD EPYC)."]}